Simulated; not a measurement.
{"formula": "HfS0.741Se1.259", "space_group": "P-3m1", "property": "random alloy", "of": {"alloy": "Hf(S1-xSex)2", "x": 0.63}, "method": {"name": "r²SCAN+rVV10 on a special quasirandom cell of 81 atoms, at 0 K and without the entropy of mixing; the gap is HSE06's without spin–orbit coupling, self-consistent on one k-point, plus what a dense mesh adds in the end members, and with degenerate band edges averaged", "program": "The DFT code, and icet 4.0 for the arrangement", "known_error": "In our tests on 150 semiconductors to which it gave 1 to 4 eV, HSE06 missed the measured gap by 0.3 eV on average, and was up to about 1 eV too narrow in ionic ones; in 15 alloys, mostly of tetrahedral semiconductors, its bowing was 0.2 eV off on average."}, "notes": ["A point with no name holds a band edge of an end member, and in the alloy may lie on a valley's slope.", "The distances are means over each shared site's 3 nearest atoms.", "The formation energy is relative to hcp Hf, trigonal Se and orthorhombic S₈.", "Our list of phases has no other structure of this formula, so none was compared.", "Coordinates of k are in the reciprocal axes of the conventional cell."], "structure": {"cell": {"a": 3.705, "c": 6.126}, "sites": [["Hf", "1a", 0, 0, 0], [{"S": 0.37, "Se": 0.63}, "2d", "1/3", "2/3", 0.2472]], "relaxed_in": "r²SCAN+rVV10", "starting_structure": "one between the relaxed HfS2 and HfSe2, both begun in the structure of HfS2, which is a calculated one from the Materials Project"}, "values": {"band_gap_eV": 1.39, "band_gap_with_spin_orbit_eV": 1.26, "gap_type": "indirect", "valence_top_at": "Γ", "conduction_bottom_at": "L", "least_direct_gap_at_the_points_calculated_eV": 2.4, "gaps_to_the_conduction_edge_at_other_points_eV": {"M": 1.54, "near k = (0, 0.29, 0.26)": 1.76}, "bowing_at_this_x_eV": 0.12, "bowing_with_spin_orbit_eV": 0.19, "end_members_gaps_in_this_structure_eV": {"HfS2": 1.85, "HfSe2": 1.16}, "mixing_energy_meV_per_atom": 2.6, "interaction_parameter_eV_per_shared_site": 0.017, "formation_energy_eV_per_atom": -1.639, "density_g_per_cm3": 6.88, "volume_Å3_per_atom": 24.28, "volume_above_vegards_law_percent": 0.6, "mean_nearest_neighbour_distances_Å": {"Hf–S": 2.54, "Hf–Se": 2.67}}, "ground_state": {"method": "r²SCAN+rVV10", "program": "dft", "energy_above_hull_meV_per_atom": 3}, "notes_on_the_results": {"notes": ["The gap with spin–orbit coupling is HSE06's, less the 0.13 eV that the coupling takes from r²SCAN+rVV10's gap in this cell.", "The structure is the supercell's average, in HfS2's symmetry, and the atoms lie up to 0.14 Å from its sites. A learned potential took the relaxation's first steps, and DFT finished it."]}, "run_times": {"this_property": ["r²SCAN+rVV10 single point, 6 runs (3 atoms): from 2 s (144 k-points) to 12 s (216 k-points) on 4 vCPUs, summing to 40 s.", "r²SCAN+rVV10 relaxation, 4 runs (3 atoms): from 19 s (288 k-points, 7 steps) to 28 s (196 k-points, 9 steps) on 4 vCPUs (AMD EPYC), summing to 86 s.", "r²SCAN+rVV10 relaxation (81 atoms, 2×2×2 k-mesh, 7 steps): 23 min on 16 vCPUs (AMD EPYC).", "r²SCAN+rVV10 single point with band energies, 8 runs (3 atoms): from 2 s (196 k-points, bands at 12 k-points) to 5 s (27 k-points, bands at 7 k-points) on 4 vCPUs, summing to 29 s.", "r²SCAN+rVV10 single point with band energies (81 atoms, 1 k-point, bands at 20 k-points): 13 min on 16 vCPUs (AMD EPYC).", "r²SCAN+rVV10+SOC single point with band energies, 3 runs (3 atoms): from 8 s (144 k-points, bands at 11 k-points) to 18 s (27 k-points, bands at 7 k-points) on 4 vCPUs, summing to 43 s.", "r²SCAN+rVV10+SOC single point with band energies (81 atoms, 1 k-point, bands at 2 k-points): 1.8 h on 16 vCPUs (Intel Xeon).", "The learned potential PET-MAD, first guess at the structure, which DFT may not use (3 atoms): 14 s on 4 vCPUs (AMD EPYC).", "The learned potential PET-MAD, relaxations of the shaken end members, with the choice of their supercell (81 atoms): 36 s on 4 vCPUs (AMD EPYC).", "HSE06 single point with band energies, 4 runs (3 atoms, bands at 7 k-points): from 27 s to 47 s (both of those: 27 k-points) on 16 vCPUs, summing to 2.2 min.", "icet and the learned potential PET-MAD, search for a special quasirandom structure, and its relaxation to start DFT from (81 atoms): 55 s on 4 vCPUs (AMD EPYC).", "HSE06 single point with unfolded bands (81 atoms, 1 k-point, bands at 7 k-points): 77 min on 32 vCPUs (AMD EPYC).", "Together these used 81 vCPU-hours.", "Of these, the runs added for a random alloy's supercell used 81 vCPU-hours.", "Its runs, timed or not, include those on its pure end members."]}}